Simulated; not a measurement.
{"formula": "DyH3", "space_group": "P-3c1", "property": "phonon spectrum", "method": {"name": "harmonic phonons by finite displacements in r²SCAN", "program": "Our DFT code for the forces and phonopy 4.13 for the interpolation, with our own scripts for the force constants and sums", "known_error": "In our tests of r²SCAN, 11 of 136 crystals with a measured structure had an imaginary mode, and in 7 crystals whose lowest mode was at 20i to 73i cm⁻¹, VASP's lay within 9 cm⁻¹ of it."}, "notes": ["The force constants are from frozen waves at 4 distinct wavevectors, on a superlattice that is at least 12 Å across. The softest waves were calculated again with more k-points.", "The electrons are smeared by 0.15 eV, which weakens any anomaly that comes from the Fermi surface.", "The zone's boundary is listed only where a wave doubles the cell.", "In a metal an imaginary mode can depend on the functional: in our test on a compound without moments, one of about 70i cm⁻¹ in r²SCAN was a real 75 in PBEsol.", "The k-points can move a metal's low modes far: in our tests a denser mesh raised one by half in one metal, and made a large imaginary one real in another.", "The dispersion's lines are in the reciprocal axes of the conventional cell, and run from Γ up to the wave that doubles the primitive cell. A point with * is interpolated, which is least sure for the lowest branches, and can make a real mode imaginary.", "A negative frequency is an imaginary one.", "Our tests of these vibrations against measurement had no crystal with a partly filled 4f shell in the core.", "The remaining notes are on the crystal's structure and ground state.", "Dy is calculated as trivalent, with its 4f electrons held in the core, so their moment and levels are left out. Its PAW file is pslibrary's, regenerated with an added f projector that was set by agreement with VASP."], "caution": "Some of these results are doubtful; see the notes after them.", "values": {"has_imaginary_modes": true, "most_imaginary_frequency_cm-1": -224, "most_imaginary_at": "Γ", "highest_frequency_cm-1": 1434, "optical_frequencies_at_gamma_cm-1": [-224, -161, 77, 77, 82, 117, 117, 119, 119, 143, 143, 144, 144, 150, 150, 201, 224, 299, 580, 596, 610, 625, 625, 637, 697, 697, 717, 717, 729, 774, 774, 794, 808, 888, 899, 899, 908, 908, 943, 943, 1009, 1009, 1026, 1039, 1045, 1045, 1048, 1053, 1088, 1088, 1121, 1263, 1263, 1266, 1266, 1309, 1313, 1316, 1316, 1325, 1325, 1338, 1338, 1347, 1347, 1397, 1397, 1401, 1401], "frequencies_at_zone_boundary_cm-1": {"A": [-147, -147, 54, 54, 54, 54, 105, 105, 105, 105, 105, 105, 137, 137, 156, 156, 156, 156, 209, 209, 513, 513, 658, 658, 658, 658, 665, 665, 719, 719, 750, 750, 750, 750, 756, 756, 927, 927, 927, 927, 979, 979, 979, 979, 1023, 1023, 1047, 1047, 1154, 1154, 1154, 1154, 1201, 1201, 1201, 1201, 1212, 1212, 1280, 1280, 1319, 1319, 1319, 1319, 1343, 1343, 1343, 1343, 1396, 1396, 1396, 1396], "M": [68, 74, 79, 88, 90, 99, 100, 102, 103, 131, 132, 134, 135, 137, 138, 139, 164, 176, 330, 384, 486, 528, 597, 603, 620, 643, 675, 722, 729, 734, 756, 757, 765, 794, 804, 840, 871, 906, 914, 952, 960, 988, 995, 998, 1017, 1032, 1033, 1039, 1051, 1058, 1067, 1110, 1120, 1127, 1249, 1261, 1267, 1283, 1297, 1297, 1310, 1314, 1326, 1328, 1330, 1335, 1382, 1393, 1404, 1408, 1414, 1429], "L": [85, 85, 92, 92, 99, 99, 103, 103, 104, 104, 114, 114, 143, 143, 143, 143, 174, 174, 385, 385, 533, 533, 560, 560, 672, 672, 690, 690, 701, 701, 773, 773, 803, 803, 811, 811, 956, 956, 967, 967, 983, 983, 985, 985, 1010, 1010, 1021, 1021, 1168, 1168, 1172, 1172, 1184, 1184, 1209, 1209, 1217, 1217, 1220, 1220, 1312, 1312, 1327, 1327, 1333, 1333, 1386, 1386, 1405, 1405, 1412, 1412]}, "dispersion_cm-1": {"(ζ, 0, 0)": {"ζ = 0": [-224, -161, 0, 0, 0, 77, 77, 82, 117, 117, 119, 119, 143, 143, 144, 144, 150, 150, 201, 224, 299, 580, 596, 610, 625, 625, 637, 697, 697, 717, 717, 729, 774, 774, 794, 808, 888, 899, 899, 908, 908, 943, 943, 1009, 1009, 1026, 1039, 1045, 1045, 1048, 1053, 1088, 1088, 1121, 1263, 1263, 1266, 1266, 1309, 1313, 1316, 1316, 1325, 1325, 1338, 1338, 1347, 1347, 1397, 1397, 1401, 1401], "ζ = 1/4*": [36, 46, 51, 68, 76, 88, 95, 100, 104, 106, 118, 130, 131, 136, 147, 150, 157, 162, 246, 318, 345, 583, 591, 602, 628, 647, 654, 700, 712, 734, 737, 756, 777, 792, 796, 802, 876, 905, 911, 927, 946, 957, 969, 1011, 1014, 1024, 1035, 1035, 1048, 1052, 1056, 1098, 1103, 1123, 1248, 1258, 1277, 1283, 1287, 1303, 1314, 1317, 1320, 1325, 1341, 1342, 1361, 1363, 1397, 1398, 1414, 1428], "ζ = 1/2": [68, 74, 79, 88, 90, 99, 100, 102, 103, 131, 132, 134, 135, 137, 138, 139, 164, 176, 330, 384, 486, 528, 597, 603, 620, 643, 675, 722, 729, 734, 756, 757, 765, 794, 804, 840, 871, 906, 914, 952, 960, 988, 995, 998, 1017, 1032, 1033, 1039, 1051, 1058, 1067, 1110, 1120, 1127, 1249, 1261, 1267, 1283, 1297, 1297, 1310, 1314, 1326, 1328, 1330, 1335, 1382, 1393, 1404, 1408, 1414, 1429]}, "(ζ, ζ, 0)": {"ζ = 0": [-224, -161, 0, 0, 0, 77, 77, 82, 117, 117, 119, 119, 143, 143, 144, 144, 150, 150, 201, 224, 299, 580, 596, 610, 625, 625, 637, 697, 697, 717, 717, 729, 774, 774, 794, 808, 888, 899, 899, 908, 908, 943, 943, 1009, 1009, 1026, 1039, 1045, 1045, 1048, 1053, 1088, 1088, 1121, 1263, 1263, 1266, 1266, 1309, 1313, 1316, 1316, 1325, 1325, 1338, 1338, 1347, 1347, 1397, 1397, 1401, 1401], "ζ = 1/3*": [78, 78, 80, 88, 92, 92, 95, 98, 98, 133, 133, 136, 142, 142, 142, 157, 157, 159, 350, 431, 500, 500, 613, 613, 643, 643, 655, 715, 724, 724, 745, 745, 794, 798, 847, 847, 868, 911, 911, 967, 967, 971, 985, 985, 1018, 1036, 1039, 1039, 1049, 1060, 1060, 1106, 1132, 1132, 1256, 1256, 1263, 1291, 1299, 1299, 1309, 1323, 1323, 1325, 1336, 1336, 1377, 1401, 1403, 1403, 1425, 1425], "ζ = 1/2": [68, 74, 79, 88, 90, 99, 100, 102, 103, 131, 132, 134, 135, 137, 138, 139, 164, 176, 330, 384, 486, 528, 597, 603, 620, 643, 675, 722, 729, 734, 756, 757, 765, 794, 804, 840, 871, 906, 914, 952, 960, 988, 995, 998, 1017, 1032, 1033, 1039, 1051, 1058, 1067, 1110, 1120, 1127, 1249, 1261, 1267, 1283, 1297, 1297, 1310, 1314, 1326, 1328, 1330, 1335, 1382, 1393, 1404, 1408, 1414, 1429]}, "(0, 0, ζ)": {"ζ = 0": [-224, -161, 0, 0, 0, 77, 77, 82, 117, 117, 119, 119, 143, 143, 144, 144, 150, 150, 201, 224, 299, 580, 596, 610, 625, 625, 637, 697, 697, 717, 717, 729, 774, 774, 794, 808, 888, 899, 899, 908, 908, 943, 943, 1009, 1009, 1026, 1039, 1045, 1045, 1048, 1053, 1088, 1088, 1121, 1263, 1263, 1266, 1266, 1309, 1313, 1316, 1316, 1325, 1325, 1338, 1338, 1347, 1347, 1397, 1397, 1401, 1401], "ζ = 1/4*": [-172, -156, 29, 29, 64, 71, 71, 109, 110, 110, 111, 111, 136, 142, 150, 150, 154, 154, 202, 219, 400, 554, 629, 637, 637, 638, 664, 681, 681, 724, 731, 731, 764, 767, 767, 814, 911, 911, 932, 932, 945, 945, 974, 1000, 1000, 1032, 1035, 1056, 1084, 1084, 1093, 1112, 1112, 1150, 1242, 1242, 1247, 1247, 1295, 1317, 1317, 1323, 1323, 1327, 1340, 1340, 1346, 1346, 1396, 1396, 1399, 1399], "ζ = 1/2": [-147, -147, 54, 54, 54, 54, 105, 105, 105, 105, 105, 105, 137, 137, 156, 156, 156, 156, 209, 209, 513, 513, 658, 658, 658, 658, 665, 665, 719, 719, 750, 750, 750, 750, 756, 756, 927, 927, 927, 927, 979, 979, 979, 979, 1023, 1023, 1047, 1047, 1154, 1154, 1154, 1154, 1201, 1201, 1201, 1201, 1212, 1212, 1280, 1280, 1319, 1319, 1319, 1319, 1343, 1343, 1343, 1343, 1396, 1396, 1396, 1396]}}, "density_of_states": {"bin_width_cm-1": 100, "percent_of_modes": [9, 15, 1, 2, 1, 3, 6, 9, 3, 10, 9, 6, 8, 12, 5], "percent_imaginary": 0.4}, "mean_frequency_cm-1": null, "zero_point_energy_meV_per_atom": null, "vibrational_entropy_J_per_K_mol_atoms": null, "isochoric_heat_capacity_J_per_K_mol_atoms": null}, "structure": {"cell": {"a": 6.312, "c": 6.585}, "sites": [["Dy", "6f", 0.3373, 0, 0.25], ["H", "2a", 0, 0, 0.25], ["H", "4d", "1/3", "2/3", 0.1873], ["H", "12g", 0.0313, 0.3523, 0.9089]], "relaxed_in": "r²SCAN", "starting_structure": "a calculated one from the Materials Project"}, "ground_state": {"method": "r²SCAN", "program": "our DFT code", "energy_above_hull_meV_per_atom": 0, "magnetic_order_without_4f_moments": "none"}, "notes_on_the_results": {"notes": ["There are imaginary modes at 2 of the 4 wavevectors that were calculated. The lowest calculated mode is 224i cm⁻¹ at Γ. It has 70% of its kinetic energy on H and 30% on Dy, and moves the atoms mostly perpendicular to c. H moves furthest. So the crystal, as calculated, would distort at 0 K, unless zero-point motion prevents it. Heat can make such a structure stable, which harmonic phonons can't show.", "The sums over the modes don't count as values, since they need every mode to be real. With every imaginary mode, which is 0.4% of all, taken as a real one of the same size, the sums over the zone give a mean frequency of 778 cm⁻¹, a zero-point energy of 144.7 meV per atom, and at 298 K an entropy of 12.2 and a heat capacity of 10.6 J/(K·mol of atoms). The lowest gap in the spectrum runs from 176 to 201 cm⁻¹.", "It's calculated as a metal, without LO–TO splitting, so if the real crystal has a gap, the top of each band of modes may be too low.", "The remaining notes are on the crystal's structure and ground state.", "The ground state's bands, in r²SCAN, touch or overlap only slightly, and that functional can close a real gap."]}, "run_times": {"this_property": ["Our DFT code, r²SCAN single point (24 atoms, 6×6×6 k-mesh): 22 s on 4 vCPUs (AMD EPYC).", "Our DFT code, r²SCAN single point, 78 runs: from 10 s (24 atoms, 8×8×8 k-mesh) to 93 s (48 atoms, 256 k-points) on 16 vCPUs (AMD EPYC), summing to 45 min.", "phonopy, phonon spectrum and thermal properties from given force constants (24 atoms): 3 s on 4 vCPUs (Intel Xeon).", "phonopy, phonon density of states from given force constants (24 atoms): 2 s on 4 vCPUs (Intel Xeon).", "phonopy, phonon dispersion from given force constants (24 atoms): 1 s on 4 vCPUs (Intel Xeon).", "Together these used 12 vCPU-hours."]}}